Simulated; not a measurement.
{"material": "amorphous Zr₂₉Ti₂₈Sr₂₃Si₂₀ oxide", "nominal_atomic_percent": {"O": 63.9, "Si": 7.22, "Sr": 8.3, "Ti": 10.11, "Zr": 10.47}, "how_its_cells_were_made": "The learned potential PET-MAD-S 1.6 cooled 6 melts of about 99 atoms (starting temperature 3900 to 4200 K) at 85 to 93 K/ps, with its pressure corrected to DFT's, to 45% of their starting temperature, and then to 300 K in a few ps. VASP, in r²SCAN+rVV10 without spin, then relaxed each glass's atoms and volume at 0 K. Springs kept the hot anions from pairing. So fast a quench leaves more disorder than a real glass has, and the composition may really crystallise or unmix.", "cells": 6, "density": {"method": "The volume that VASP's r²SCAN+rVV10 gave after the learned potential's quench.", "known_error": "It was 4% from the measured density (root mean square) in 45 oxide glasses and dense films.", "g_per_cm3": 4.2}, "thermal_conductivity": {"method": "Calculated by the harmonic theory of Allen and Feldman, in r²SCAN+rVV10 without spin, by our plane-wave PAW DFT code. That relaxed each cell's atoms again at its volume, to 0.003 eV/Å, and found its force constants by perturbation theory, at 500 eV and Γ. They were interpolated to 4×4×4 wavevectors, with the long-ranged forces of the Born charges. A mode's diffusivity sums its couplings to the others by the heat flux, and we gave that sum's delta function a Gaussian's standard deviation of 1.2 meV, which is four spacings of the lower half of the modes. The modes have Bose–Einstein statistics, and the structure is frozen at every temperature. Anharmonicity, the long free paths of sound waves, any electrons' heat and a film's interfaces are left out.", "known_error": "It usually reads low, and it failed its check on films. For about 55 bulk oxide glasses at room temperature, it gave a median 0.8 of the measured value, and 0.65 to 1.1 for eight in ten. About a quarter of those were measured as diffusivities, which we multiplied by our own heat capacities. For 19 oxide and nitride films the median was 0.8 too, but that range was 0.5 to 1.6, and it predicted the changes between one laboratory's films no better than assuming none. In–Zn and In–Ga–Zn oxides read 0.45 to 0.75, and no oxide of Hf or Zr could be checked. Other temperatures are nearly unchecked, and the cold values can be much lower still, as Si₃N₄'s was at 100 K.", "numerical_tests": "In tests on three to fourteen oxide cells each, other k-points, a higher cutoff or HSE06 moved the value at 300 K by under 2%. Twice the atoms moved Al₂O₃'s by 2%, and SiO₂'s by −1 ± 8%. VASP's force constants, with our own sum, agreed within 3% in two cells.", "cautions": ["Some of these results are doubtful; see the notes after them."], "at_300_k_w_per_m_k": 0.789, "its_standard_error_over_the_cells": 0.01, "by_cell_at_300_k_w_per_m_k": {"1": 0.779, "2": 0.756, "3": 0.767, "4": 0.806, "5": 0.787, "6": 0.839}, "thermal_diffusivity_at_300_k_mm2_per_s": 0.353, "by_temperature_w_per_m_k": {"100 K": 0.409, "150 K": 0.556, "200 K": 0.661, "250 K": 0.735, "300 K": 0.789, "400 K": 0.858, "500 K": 0.897, "600 K": 0.921}, "notes_on_the_results": {"cautions": ["In cell 6, some interpolated modes away from Γ are imaginary, and are left out."]}}, "minimum_thermal_conductivity": {"method": "Cahill and Pohl's formula, for comparison, with the speeds of sound from Voigt's averages of VASP's r²SCAN+rVV10 elastic constants. For those a learned potential proposed how the ions follow a strain.", "known_error": "For about 75 oxides and nitrides, the value at 300 K was a median 1.0 times the measured one, and 0.7 to 1.6 for eight in ten. Such cells' Young's moduli average about a fifth under the measured ones, so the speeds are probably a tenth low.", "longitudinal_and_transverse_speeds_km_per_s": [5.41, 2.91], "at_300_k_w_per_m_k": 0.98, "at_high_temperature_w_per_m_k": 1.1}, "thermodynamics": {"method": "Our harmonic sums over the same r²SCAN+rVV10 modes of our DFT code, at constant volume.", "known_error": "They weren't checked against measurements. They leave out anharmonicity, expansion, the glass transition and the configurational entropy.", "heat_capacity_j_per_g_k": {"100 K": 0.218, "150 K": 0.33, "200 K": 0.417, "250 K": 0.483, "300 K": 0.534, "400 K": 0.601, "500 K": 0.641, "600 K": 0.666}, "vibrational_entropy_at_300_k_j_per_k_and_mole_of_atoms": 18.9, "zero_point_energy_mev_per_atom": 74.7}, "vibrations": {"method": "Our sums over the same harmonic r²SCAN+rVV10 modes and Allen–Feldman diffusivities of our DFT code, with the cells pooled. A participation ratio is 1 where all atoms share a mode's energy equally.", "known_error": "They weren't checked against measurements. In four cells of various glasses, VASP's wavenumbers agreed within about 5 cm⁻¹ (root mean square). So small a cell describes the lowest band poorly, and overstates a localised mode's participation ratio.", "columns": ["per cent of the modes", "their mean diffusivity in mm²/s", "per cent of the conductivity at 300 K", "their mean participation ratio at Γ", "per cent of the infrared intensity at Γ, by the Born charges of every cell"], "by_wavenumber_per_cm": {"0 to 100": [8.3, 0.626, 20.2, 0.21, 1.0], "100 to 200": [17.5, 0.443, 29.1, 0.36, 4.3], "200 to 300": [16.6, 0.319, 18.4, 0.43, 9.8], "300 to 400": [14.0, 0.262, 11.4, 0.38, 15.6], "400 to 500": [12.7, 0.261, 9.0, 0.35, 18.4], "500 to 600": [9.7, 0.267, 5.9, 0.3, 15.2], "600 to 700": [6.4, 0.27, 3.2, 0.23, 10.1], "700 to 800": [4.7, 0.225, 1.6, 0.16, 6.9], "800 to 900": [3.8, 0.131, 0.6, 0.09, 6.1], "900 to 1000": [3.9, 0.116, 0.4, 0.09, 7.0], "1000 to 1100": [2.1, 0.127, 0.2, 0.06, 5.3], "1100 to 1200": [0.1, 0.039, 0.0, 0.03, 0.2]}}, "dielectric_response": {"method": "Perturbation theory in r²SCAN+rVV10 by our DFT code, on a shifted 2×2×2 mesh, with the ions' part from the harmonic modes at Γ. One soft mode can dominate that part in a cell, so these are medians over every cell.", "known_error": "These weren't themselves checked against measurements. In 356 oxide cells both constants were a median 2% above those of a method in VASP, whose static constant erred by about 25% against measured oxides. That one was 1.6 to 1.8 times too high for five of nine films with much La or Zr, and only 0.4 to 0.6 of the four highest measured constants, those of Nb₂O₅, SrTa₂O₆, LaLuO₃ and a bismuth borate.", "electronic_dielectric_constant": 3.79, "static_dielectric_constant": 15.6, "mean_born_charges_e": {"O": -2.23, "Si": 3.51, "Sr": 2.62, "Ti": 4.39, "Zr": 4.89}}, "run_times": ["r²SCAN+rVV10 relaxation, perturbation theory with a field and Allen–Feldman sums in our DFT code, 6 runs (97 to 100 atoms): 572 to 697 s each on 16 vCPUs (AMD EPYC)."]}